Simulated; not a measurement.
{"formula": "Tl2GeF4", "space_group": "Fmm2", "property": "effective masses", "method": {"name": "r²SCAN without spin–orbit coupling or phonons, as the bare bands' conductivity masses, averaged over each edge's carriers at 300 K", "program": "The DFT code and BoltzTraP2 26.3.1", "known_error": "Without spin–orbit coupling, masses in compounds of Tl, Pb, Bi, Po or At can be far off, and in our tests on two lead chalcogenides were about four times the measured ones or more."}, "notes": ["A carrier's mass is the harmonic mean over directions.", "The distance to the next band is the least at one k-point, among the states within 0.1 eV of the edge.", "Spin–orbit coupling on its heavy atoms can change the masses markedly.", "Coordinates of k are in the reciprocal axes of the conventional cell.", "The remaining notes are on the crystal's structure and ground state.", "Without spin–orbit coupling, the gap in r²SCAN of a halide of Tl or Pb is typically about 10% too narrow.", "With spin–orbit coupling a gap in r²SCAN is usually too narrow, so it needn't be nearer the real one than the gap without."], "structure": {"cell": {"a": 7.805, "b": 9.978, "c": 8.16}, "sites": [["Tl", "8b", 0.25, 0.25, 0], ["Ge", "4a", 0, 0, 0.2293], ["F", "8c", 0, 0.2053, 0.2797], ["F", "8d", 0.1764, 0, 0.3793]], "relaxed_in": "r²SCAN", "starting_structure": "a calculated one from the Alexandria database"}, "values": {"electron_mass_mₑ": 0.54, "electron_masses_by_direction_mₑ": {"along a": 0.28, "along c": 0.61, "along b": 2.7}, "electron_density_of_states_mass_mₑ": 1.0, "effective_density_of_conduction_states_at_300_K_per_cm3": 2.5e+19, "conduction_bottom_at": "zone-boundary point k = (0, 0, 1)", "distance_to_the_next_conduction_band_eV": 0.38, "hole_mass_mₑ": 2.7, "hole_masses_by_direction_mₑ": {"along b": 1.3, "along a": 5.3, "along c": 6.8}, "hole_density_of_states_mass_mₑ": 5.7, "effective_density_of_valence_states_at_300_K_per_cm3": 3.4e+20, "valence_top_at": "near k = (0, 0, 0.33)", "distance_to_the_next_valence_band_eV": 1.06}, "ground_state": {"method": "r²SCAN", "program": "dft", "energy_above_hull_meV_per_atom": 96, "magnetic_order": "none"}, "run_times": {"this_property": ["r²SCAN single point with band energies, 2 runs (7 atoms, 4×4×4 k-mesh): 5 s (bands at 2 k-points) and 18 s (bands at 74 k-points) on 4 vCPUs (Intel Xeon).", "r²SCAN single point with band energies, 4 runs (7 atoms, 4×4×4 k-mesh): from 5 s (bands at 249 k-points) to 18 s (bands at 320 k-points) on 16 vCPUs, summing to 51 s.", "BoltzTraP2, band interpolation and Boltzmann transport (7 atoms, 3 bands, 573 irreducible k-points): 7 s on 4 vCPUs (AMD EPYC).", "Together these used 16 vCPU-minutes."]}}